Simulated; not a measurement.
{"formula": "Al2SiO5", "space_group": "Pnma", "property": "point defect", "of": {"defect": "Cl on O's site", "site": ["O", "4c", 0.0017, 0.25, 0.5231]}, "method": {"name": "HSE06 supercell at one k-point, with the atoms held where r²SCAN left them after a search in PBEsol, and corrected for its size", "program": "VASP 6.6.1, with our DFT code for the band gap and the permittivities, and pydefect 0.10.1 for the correction"}, "notes": ["Only the nearest neighbours are listed, so longer bonds may be left out.", "The remaining notes are on the crystal's structure and ground state.", "The gap in r²SCAN is typically 20 to 30% too narrow, by our tests."], "caution": "Some of these results are doubtful; see the notes after them.", "values": {"host_band_gap_eV": 7.07, "stable_charges": [1, -1], "transition_levels": [{"charges": "+1/-1", "above_valence_band_eV": 5.41, "below_conduction_band_eV": 1.66}]}, "structure": {"cell": {"a": 7.68, "b": 5.767, "c": 7.499}, "sites": [["Al", "4a", 0, 0, 0], ["Al", "4c", 0.1549, 0.25, 0.3575], ["Si", "4c", 0.3403, 0.25, 0.8464], ["O", "4c", 0.0017, 0.25, 0.5231], ["O", "4c", 0.0665, 0.25, 0.1431], ["O", "4c", 0.4091, 0.25, 0.6399], ["O", "8d", 0.2227, 0.0143, 0.8742]], "relaxed_in": "r²SCAN", "starting_structure": "a measured one from the Crystallography Open Database"}, "ground_state": {"method": "r²SCAN", "program": "our DFT code", "energy_above_hull_meV_per_atom": 0, "magnetic_order": "none"}, "notes_on_the_results": {"notes": ["Charges from +1 to −1 were calculated, in a supercell of 64 atoms whose images lie 9.5 Å apart. There, at one mean-value k-point, away from Γ, VASP relaxed 13 defect structures with PBEsol, and then, with r²SCAN, the best at each charge that the defect held. A relaxation stops, often at its first step in the second functional, once it is predicted to gain under 4 meV more in the first or 8 meV in the second, and that gain is counted. One that runs out of steps may have up to 50 meV left. The size correction (after Kumagai and Oba) uses a static permittivity of 6.5 to 7.5 by axis. Of three sites it is on the one that is lowest at a charge of +1, by 1.33 and 2.28 eV in PBEsol. Its other charges were started only there, and on another site its levels may differ. Of the four sites that O has, only three were calculated.", "VASP then ran HSE06 on four of the defect's structures and on the perfect cell, with the atoms held. Those are the states that were stable in r²SCAN or might become so, and the hybrid hasn't tested any other charge. The valence-band top is the perfect cell's highest level, moved by r²SCAN's step from its k-point to the true top, and the gap of 7.1 eV is HSE06's by our DFT code.", "As the Fermi level rises through the gap, the defect's charge goes from +1 to −1. (+1/−1) lies 5.41 eV above the valence-band top and 1.66 eV below the conduction-band bottom. It takes more than one electron at once (negative U), and there the charge 0 lies 1.08 eV higher.", "Counting from the valence-band top, the study from r²SCAN's energies, in the same gap, has (+1/−1) at 5.42 eV.", "At a charge of +1, it has 1 Si at 1.98 Å, where O had 1 Si at 1.58 Å and 1 Al at 1.71 Å (of which 1 Al is now 3.01 Å away), and one Al atom has moved 1.5 Å away from the defect's site. At a charge of −1, it has 1 Al at 2.28 Å, where O had 1 Si at 1.58 Å and 1 Al at 1.71 Å (of which 1 Si is now 3.23 Å away), and lies 0.3 Å off the site, and one Si atom has moved 1.4 Å away from the defect's site.", "HSE06 often makes so wide a gap too narrow, by a few tenths of an eV or, in the widest, by over 2 eV, so levels may lie further from one edge or both than is given, and one just inside the true gap may be missed.", "Another form of this crystal is 5 meV per atom lower, so this one may be unstable to a distortion that this supercell can't hold."], "on_the_method": {"known_error": "Twenty donors' levels were 0.13 eV from measured ones on average, but the eight deeper than 0.1 eV were 0.3 off and the worst 1.2."}}, "run_times": {"this_property": ["Our DFT code, r²SCAN single point (32 atoms, 36 k-points): 11 s on 4 vCPUs (AMD EPYC).", "Our DFT code, HSE06 single point with band energies (32 atoms, 16 k-points, bands at 2 k-points): 62 s on 16 vCPUs (AMD EPYC).", "Our DFT code, r²SCAN single point with band energies (32 atoms, 54 k-points, bands at 4 k-points): 15 s on 4 vCPUs (AMD EPYC).", "Our DFT code, r²SCAN DFPT Γ-point phonons, permittivity and Born charges with their ground state (32 atoms, 36 k-points, further k-points of its own for the field's response): 47 s on 16 vCPUs (AMD EPYC).", "pydefect, finite-size charge corrections, 17 runs: 1 to 3 s each on 4 vCPUs, summing to 34 s.", "Its runs, timed or not, include those on the perfect crystal, and the semilocal search for the defect's structures."]}}